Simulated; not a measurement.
{"formula": "ZnSeO4·H2O", "space_group": "C2/c", "property": "surface energy and band edges", "of": {"face": "(0 1 0)", "termination": "2 O, with 2 H at 0.66 Å beneath it as cut"}, "method": {"name": "r²SCAN on a slab, with HSE06 for the band edges that are marked so", "program": "dft", "known_error": "In our tests on ten faces, ionisation energies were on average 0.4 eV off in HSE06 and 0.8 in r²SCAN, and up to 1.1 and 1.7 too low (MgO), and seven faces' affinities 0.3 and 0.4 eV off on average, and up to 0.9 and 1.2; the surface energy is untested."}, "notes": ["The band edges are the crystal's own, and leave out the face's states in the gap.", "The cut isn't flat, but goes round some atoms.", "The cut breaks 8.4 Zn–O (2.06 Å) bonds per nm², for the two new faces together.", "The slab is bare and stoichiometric. A learned potential (PET-OMat) chose its cut and starting positions, from which r²SCAN relaxed it, with its middle held. A reconstruction may have been missed.", "The remaining notes are on the crystal's structure and ground state.", "The gap in r²SCAN is typically 20 to 30% too narrow, by our tests."], "structure": {"cell": {"a": 6.997, "b": 8.063, "c": 7.62, "beta": 116.27}, "sites": [["Zn", "4c", 0.25, 0.25, 0], ["H", "8f", 0.081, 0.0485, 0.7025], ["Se", "4e", 0, 0.4149, 0.25], ["O", "4e", 0, 0.8788, 0.25], ["O", "8f", 0.0124, 0.3002, 0.078], ["O", "8f", 0.2158, 0.467, 0.8456]], "relaxed_in": "r²SCAN", "starting_structure": "a calculated one from the Materials Project", "slab": {"atoms": 90, "thickness_A": 20.2, "surface_cell": {"a": 7.0, "b": 7.62, "gamma": 116.3}}}, "values": {"surface_energy_J_per_m2": 0.51, "ionisation_energy_eV": 8.87, "electron_affinity_eV": 5.19, "ionisation_energy_hse06_eV": 9.9, "electron_affinity_hse06_eV": 4.79, "gap_at_face_eV": 3.12, "filled_surface_states_above_valence_top_eV": 0.56, "tensile_surface_stress_averaged_over_directions_N_per_m": 1.5, "outer_atoms_move_out_from_slab_middle_A": {"O": -0.09}}, "ground_state": {"method": "r²SCAN", "program": "dft", "energy_above_hull_meV_per_atom": 0, "magnetic_order": "none"}, "notes_on_the_results": {"notes": ["Another cut of this face gives 0.53 J/m²."]}, "run_times": {"this_property": ["The learned potential PET-OMat, first guess at the structure, which DFT may not use (18 atoms): 11 s on 4 vCPUs (AMD EPYC).", "The learned potential PET-OMat, screening and relaxations of candidate slabs, 3 runs (at most 128 atoms): from 3.8 min (1 face) to 17 min (12 faces) on 16 vCPUs (AMD EPYC), summing to 25 min.", "r²SCAN relaxation in a fixed cell, 10 runs (cell with vacuum): from 17 s (54 atoms, 9 k-points, 5 steps) to 1.8 min (108 atoms, 6 k-points, 14 steps) on 16 vCPUs (AMD EPYC), summing to 7.0 min.", "r²SCAN single point, 13 runs (cell with vacuum): from 11 s (54 atoms, 6 k-points) to 33 s (90 atoms, 8 k-points) on 16 vCPUs, summing to 4.0 min.", "r²SCAN single point, 5 runs: from 10 s (18 atoms, 54 k-points) to 24 s (54 atoms, 4 k-points, cell with vacuum) on 4 vCPUs (AMD EPYC), summing to 82 s.", "r²SCAN single point with band energies, 5 runs (cell with vacuum): from 43 s (90 atoms, 9 k-points, bands at 20 k-points) to 61 s (108 atoms, 6 k-points, bands at 17 k-points) on 16 vCPUs (AMD EPYC), summing to 4.6 min.", "r²SCAN single point with band energies, 2 runs (18 atoms, bands at 1 k-point): 6 s (30 k-points) and 8 s (45 k-points) on 4 vCPUs.", "HSE06 single point, 6 runs: from 12 s (18 atoms, 30 k-points) to 90 s (72 atoms, 4 k-points, cell with vacuum) on 16 vCPUs (AMD EPYC), summing to 5.8 min.", "Together these used 12 vCPU-hours.", "These runs were for 5 cuts of its faces together."]}}